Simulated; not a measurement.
{"formula": "TlAg2ICl6", "space_group": "P1", "property": "Bader charges", "method": {"name": "r²SCAN+rVV10, with Bader's analysis of the density", "program": "our DFT code", "known_error": "In our tests on over 100 crystals, our DFT code's and VASP's mean charges of an element differed by 0.01 e in the median, and by about 0.3 e at most, in perchlorates, where our DFT code's match a calculation with all the electrons."}, "notes": ["Sites are numbered by element in the order of the structure's list, and are given only where an element's atoms differ by 0.05 e or more.", "A Bader charge is not an oxidation state: in a salt it's usually smaller, and in an alloy it also counts how the atoms share the space.", "Our own script averages the atoms' charges, and gives any maximum of the density on a bond between two like atoms of a non-metal or metalloid to those atoms.", "The values leave out spin–orbit coupling.", "The remaining notes are on the crystal's structure and ground state.", "The gap of a halide in r²SCAN+rVV10 is typically 25 to 35% too narrow, by our tests."], "caution": "The crystal's structure or ground state is in some doubt; see the notes after the results.", "values": {"mean_charges_e": {"Tl": 1.35, "Ag": 0.61, "I": 0.44, "Cl": -0.5}, "charges_of_unlike_sites_e": {"Cl1": -0.55, "Cl2": -0.49, "Cl3": -0.46, "Cl4": -0.46, "Cl5": -0.56, "Cl6": -0.5}, "mean_basin_volumes_Å3": {"Tl": 18.1, "Ag": 20.5, "I": 35.2, "Cl": 28.2}}, "structure": {"cell": {"a": 6.542, "b": 7.132, "c": 7.67, "alpha": 125.56, "beta": 101.19, "gamma": 100.54}, "sites": [["Tl", "1a", 0, 0, 0], ["Ag", "1a", 0.5781, 1.0287, 0.3722], ["Ag", "1a", 0.9647, 0.6887, 0.3904], ["I", "1a", 0.4916, 0.5007, 0.0052], ["Cl", "1a", 0.1676, 0.9802, 0.3272], ["Cl", "1a", 0.2333, 0.8036, 0.7824], ["Cl", "1a", 0.3233, 0.4688, 0.2652], ["Cl", "1a", 0.6678, 0.5445, 0.754], ["Cl", "1a", 0.8217, 0.037, 0.6903], ["Cl", "1a", 0.7784, 0.2322, 0.2336]], "relaxed_in": "r²SCAN+rVV10", "starting_structure": "a calculated one from the Alexandria database"}, "ground_state": {"method": "r²SCAN+rVV10", "program": "our DFT code", "energy_above_hull_meV_per_atom": 32, "magnetic_order": "none"}, "notes_on_the_results": {"notes": ["The remaining notes are on the crystal's structure and ground state.", "The crystal's relaxation moved far from the starting structure."]}, "run_times": {"this_property": ["Our DFT code, r²SCAN+rVV10 single point with Bader charges (10 atoms, 150 k-points): 10 s on 16 vCPUs (AMD EPYC)."]}}